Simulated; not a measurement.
{"formula": "YSb", "space_group": "Fm-3m", "property": "relaxed structure and formation energy", "method": {"name": "r²SCAN+rVV10", "program": "dft", "known_error": "On compounds with a large volume per atom in our tests, it missed measured formation enthalpies by 0.06 eV per atom and volumes by 1.7% on average."}, "notes": ["A learned potential took the relaxation's first steps, and DFT finished it. No distortion of lower symmetry was looked for, except any that an order of spins or orbitals brings, so the crystal may be unstable against one.", "The values with spin–orbit coupling rest on a further run, with no atom moved. All the others leave it out.", "The hull is built from a list of measured and predicted phases of these elements, in the same method. Most of those were relaxed by a learned potential and then loosely by DFT, which in a few left the potential's cell as it was.", "In our tests the cohesive energies of 22 transition metals missed by 0.4 eV per atom on average, and a compound carries its elements' errors in proportion.", "The states at the Fermi level are averaged over about 0.1 eV.", "Our list of phases has no other structure of this formula, so none was compared."], "structure": {"cell": {"a": 6.184}, "sites": [["Y", "4a", 0, 0, 0], ["Sb", "4b", 0.5, 0.5, 0.5]], "relaxed_in": "r²SCAN+rVV10", "before_relaxation": {"source": "a measured one from the Crystallography Open Database", "space_group": "Fm-3m", "cell": {"a": 6.164}, "sites": [["Y", "4a", 0, 0, 0], ["Sb", "4b", 0.5, 0.5, 0.5]]}}, "values": {"formation_energy_eV_per_atom": -1.405, "energy_above_hull_meV_per_atom": 0, "cohesive_energy_eV_per_atom": 4.97, "band_gap_eV": 0.0, "states_at_fermi_level_per_eV_per_atom": 0.11, "unenhanced_sommerfeld_coefficient_mJ_per_K2_per_mol_of_atoms": 0.26, "density_g_per_cm3": 5.92, "volume_Å3_per_atom": 29.56, "magnetic_order": "none", "formation_energy_with_spin_orbit_eV_per_atom": -1.408, "band_gap_with_spin_orbit_eV": 0.0, "states_at_fermi_level_with_spin_orbit_per_eV_per_atom": 0.11, "dimensions_of_bonding": 3, "is_polar": false, "nearest_neighbours_Å": {"Y–Sb": 3.09}, "neighbours": {"Y": "6 Sb at 3.09 Å [octahedron]", "Sb": "6 Y at 3.09 Å [octahedron]"}, "lowest_mixture_of_other_formulas": [{"formula": "Y4Sb3", "space_group": "I-43d", "share_of_atoms": 0.7, "formation_energy_eV_per_atom": -1.206, "structure_is_from": "the Materials Project"}, {"formula": "YSb2", "space_group": "Cmce", "share_of_atoms": 0.3, "formation_energy_eV_per_atom": -0.891, "structure_is_by_analogy": true}], "energy_above_that_mixture_meV_per_atom": -293}, "measured": ["Measured at an unlisted temperature: a = 6.164 Å (Schmidt and McMasters, Journal of the Less-Common Metals 21, 415, 1970; COD 1539216). The relaxed volume is 1.0% larger.", "The measured enthalpy of formation is −1.292 ± 0.049 eV per atom, by direct synthesis calorimetry, taken here to be of the form with space group Fm-3m (Meschel and Nash, Russian Journal of Physical Chemistry A, 2020).", "The measured bulk modulus is about 58 GPa, at room temperature, by x-ray diffraction under pressure, on a powder (Hayashi et al., Solid State Communications, 2003).", "The measured melting point is 2583 K (quoted by a paper on the web site chemistry.karazin.ua).", "A measured enthalpy of formation is usually for about 298 K, and from the elements in their standard states. It includes zero-point motion and the heat that the compound and its elements take up from 0 K, which a calculated formation energy leaves out.", "Measured: cohesive energy 911 kJ/mol (heats of formation).", "Measured: density 5.97 g/cm³ (cubic).", "Measured: density 5.97 g/cm³ (298 K).", "Measured: formation enthalpy -50 kcal/mol (NaCl type).", "Measured: formation enthalpy -249.3 kJ/mol (powder, high-temperature direct synthesis calorimetry).", "Measured: formation enthalpy -53 kcal/mol (NaCl type).", "Measured: volume 29.28 Å³/atom (diffraction)."], "notes_on_the_results": {"notes": ["The formation energy is relative to hcp Y (ferromagnetic in r²SCAN+rVV10, unlike the real metal; the moments lower it by about 40 meV per atom) and rhombohedral Sb.", "The relaxed crystal is itself among the listed phases, one from the Materials Project, and the Materials Project or the COD lists a sample in its space group.", "No lower state came from starting with parallel spins.", "Its electrons could fill whole bands, but these overlap the next by at least 0.91 eV."]}, "run_times": {"relaxation_and_ground_state": ["r²SCAN+rVV10 single point, 4 runs (2 atoms): from 2 s (1,024 k-points, light settings) to 5 s (1,024 k-points, spin-polarised, light settings) on 4 vCPUs (AMD EPYC), summing to 14 s.", "r²SCAN+rVV10 relaxation, 2 runs (2 atoms): 7 s (12×12×12 k-mesh, 4 steps) and 8 s (15×15×15 k-mesh, 3 steps) on 4 vCPUs (AMD EPYC).", "r²SCAN+rVV10 single point with band energies (2 atoms, 9×9×9 k-mesh, bands at 132 k-points): 4 s on 4 vCPUs (AMD EPYC).", "r²SCAN+rVV10 single point with density of states (2 atoms, 13×13×13 k-mesh): 3 s on 4 vCPUs (AMD EPYC).", "r²SCAN+rVV10+SOC single point with density of states (2 atoms, 13×13×13 k-mesh): 13 s on 4 vCPUs (AMD EPYC).", "Together these used 3.3 vCPU-minutes."]}}